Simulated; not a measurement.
{"formula": "LuYSi2O7", "space_group": "C2", "property": "relaxed structure and formation energy", "method": {"name": "r²SCAN", "program": "dft", "known_error": "On oxides and halides in our tests, it missed measured formation enthalpies by 0.07 eV per atom and volumes by 1% on average. Its competing phases and elements may have used any of our builds. Put on one zero, their energies agreed within 0.13 meV per atom in nine of ten, but about one magnetic run in fifty ended in another state."}, "notes": ["A learned potential took the relaxation's first steps, and DFT finished it. No distortion of lower symmetry was looked for, except any that an order of spins or orbitals brings, so the crystal may be unstable against one.", "The hull is built from a list of measured and predicted phases of these elements, in the same method. Most of those were relaxed by a learned potential and then loosely by DFT, which in a few left the potential's cell as it was.", "In our tests the cohesive energies of 22 transition metals missed by 0.4 eV per atom on average, and a compound carries its elements' errors in proportion.", "A label such as O1 counts that element's sites, in the structure's order.", "Our list of phases has no other structure of this formula, so none was compared.", "The gap in r²SCAN is typically 20 to 30% too narrow, by our tests."], "structure": {"cell": {"a": 6.824, "b": 8.901, "c": 4.727, "beta": 101.89}, "sites": [["Lu", "2a", 0, 0, 0], ["Y", "2a", 0, 0.6134, 0], ["Si", "4c", 0.2187, 0.3104, 0.4125], ["O", "2b", 0, 0.3237, 0.5], ["O", "4c", 0.1183, 0.8086, 0.2849], ["O", "4c", 0.2288, 0.1581, 0.2237], ["O", "4c", 0.2428, 0.4585, 0.219]], "relaxed_in": "r²SCAN", "before_relaxation": {"source": "a guess, made by putting other elements into another crystal's structure, and relaxing or resizing it with learned potentials", "space_group": "C2", "cell": {"a": 6.819, "b": 8.885, "c": 4.734, "beta": 101.8}, "sites": [["Lu", "2a", 0, 0, 0], ["Y", "2a", 0, 0.6129, 0], ["Si", "4c", 0.2194, 0.3092, 0.413], ["O", "2b", 0, 0.3196, 0.5], ["O", "4c", 0.1183, 0.8083, 0.2844], ["O", "4c", 0.2302, 0.1568, 0.2243], ["O", "4c", 0.2422, 0.4579, 0.22]]}}, "values": {"formation_energy_eV_per_atom": -3.496, "energy_above_hull_meV_per_atom": 0, "cohesive_energy_eV_per_atom": 6.92, "band_gap_eV": 5.38, "gap_is_direct": true, "least_direct_gap_eV": 5.38, "density_g_per_cm3": 5.11, "volume_Å3_per_atom": 12.77, "magnetic_order": "none", "dimensions_of_bonding": 3, "is_polar": true, "nearest_neighbours_Å": {"Si–O": 1.62, "Lu–O": 2.2, "Y–O": 2.24}, "neighbours": {"Lu": "6 O (2 at 2.20, 2 at 2.22 and 2 at 2.24 Å)", "Y": "6 O (4 at 2.24 and 2 at 2.35 Å)", "Si": "4 O (1 at 1.62 and 3 at 1.63 Å) [SiO₄ tetrahedron, angles 106 to 112°]", "O1": "2 Si at 1.63 Å (172° apart)", "O2, O3 and O4": "1 Si at 1.62 to 1.63 Å, 1 Lu at 2.20 to 2.24 Å and 1 Y at 2.24 to 2.35 Å"}, "shortest_distances_of_other_pairs_Å": {"Si–Si": 3.26, "Lu–Y": 3.44, "Lu–Si": 3.45, "Y–Si": 3.48}, "lowest_mixture_of_other_formulas": [{"formula": "Lu2Si2O7", "space_group": "C2/m", "share_of_atoms": 0.5, "formation_energy_eV_per_atom": -3.485, "structure_is_from": "the Materials Project"}, {"formula": "Y2Si2O7", "space_group": "C2/m", "share_of_atoms": 0.5, "formation_energy_eV_per_atom": -3.505, "structure_is_from": "the Materials Project"}], "energy_above_that_mixture_meV_per_atom": -1}, "notes_on_the_results": {"notes": ["Through its 6 O, Lu shares edges with 3 Y, and corners with 6 Si. Through its 6 O, Y shares edges with 3 Lu, and corners with 6 Si. Through its 4 O, Si shares corners with 3 Lu, 3 Y and 1 Si (Si–O–Si 172°).", "The formation energy is relative to hcp Lu (ferromagnetic in r²SCAN, unlike the real metal; the moments lower that metal by about 25 meV per Lu atom), hcp Y (ferromagnetic in r²SCAN, unlike the real metal; the moments lower that metal by about 40 meV per Y atom), diamond Si and O₂ molecules.", "The relaxed crystal is itself among the listed phases, one built by analogy with a form of YScSi₂O₇.", "No moments survive from a start with parallel spins.", "The band gap is direct, at Γ."]}, "run_times": {"relaxation_and_ground_state": ["The learned potential PET-MAD, first guess at the structure, which DFT may not use (11 atoms): 14 s on 4 vCPUs (AMD EPYC).", "r²SCAN single point, 2 runs (11 atoms): 20 s (288 k-points) and 22 s (75 k-points, spin-polarised) on 4 vCPUs.", "r²SCAN relaxation (11 atoms, 75 k-points, 5 steps): 25 s on 4 vCPUs (AMD EPYC).", "r²SCAN single point with band energies, 2 runs (11 atoms, 75 k-points): 11 s (bands at 5 k-points) and 19 s (bands at 114 k-points) on 4 vCPUs.", "Together these used 7.4 vCPU-minutes."]}}